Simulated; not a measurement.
{"formula": "Zr2TiSnO8", "space_group": "P2", "property": "Seebeck coefficient against doping and temperature", "of": {"carriers": "electrons"}, "method": {"name": "Boltzmann equation at a constant relaxation time, on r²SCAN's bands with spin–orbit coupling", "program": "The DFT code and BoltzTraP2 26.3.1", "known_error": "In our only tests with gaps over 1 eV in r²SCAN, on three oxides and TiCoSb, whose gaps reach 2.2 eV, it fell short of all 14 measured coefficients, typically by a third."}, "notes": ["BoltzTraP2 interpolated the bands from 333 k-points that symmetry leaves distinct, and misses further points near the edges by about 1 meV.", "Each mass is that of one parabolic band with as many electrons and the same conductivity or Seebeck coefficient.", "While one sign of carrier conducts, the coefficient depends on how the relaxation time changes with energy, and not on its length. The second set of values has scattering in proportion to the density of states, which in doped crystals missed measurements by more, nearly always falling short, and sometimes had the wrong sign.", "Doping only moves the Fermi level in the static crystal's bands, which is crude at 10²¹ per cm³. Phonon drag and polarons are left out, and whether the crystal can be so doped or so heated isn't calculated.", "The remaining notes are on the crystal's structure and ground state.", "In a wide-gap oxide of Ti, V, Nb, Ta, Mo or W, the gap in r²SCAN is typically 0 to 15% below the measured edge of absorption, by our tests."], "caution": "Some of these results are doubtful; see the notes after them.", "structure": {"cell": {"a": 4.824, "b": 5.693, "c": 5.15, "beta": 90.73}, "sites": [["Zr", "1a", 0, 0, 0], ["Zr", "1d", 0.5, 0.1359, 0.5], ["Ti", "1b", 0, 0.6456, 0.5], ["Sn", "1c", 0.5, 0.5064, 0], ["O", "2e", 0.2189, 0.9277, 0.6696], ["O", "2e", 0.2297, 0.7189, 0.1882], ["O", "2e", 0.2558, 0.4471, 0.6658], ["O", "2e", 0.2825, 0.2262, 0.1675]], "relaxed_in": "r²SCAN", "starting_structure": "a calculated one from the Materials Project"}, "values": {"net_doping_per_cm3": [1e+18, 1e+19, 1e+20, 1e+21], "seebeck_coefficient_microvolt_per_K": {"300 K": [-703, -505, -310, -127], "600 K": [-770, -572, -374, -176], "900 K": [-797, -598, -400, -200]}, "seebeck_coefficient_with_scattering_by_density_of_states_microvolt_per_K": {"300 K": [-633, -436, -249, -110], "600 K": [-742, -544, -348, -164], "900 K": [-781, -582, -384, -188]}, "seebeck_coefficient_by_axis_microvolt_per_K": {"best conducting": {"300 K": [-709, -510, -315, -130], "600 K": [-773, -575, -376, -178], "900 K": [-797, -599, -400, -199]}, "second": {"300 K": [-695, -497, -302, -125], "600 K": [-769, -571, -373, -178], "900 K": [-800, -602, -404, -205]}, "third": {"300 K": [-664, -466, -270, -79], "600 K": [-720, -521, -323, -124], "900 K": [-757, -558, -360, -164]}}, "conductivity_over_relaxation_time_1e18_per_ohm_m_s": {"300 K": [0.011, 0.11, 1.1, 11], "600 K": [0.01, 0.1, 1.0, 9.6], "900 K": [0.0089, 0.089, 0.89, 8.5]}, "conductivity_over_relaxation_time_by_axis_1e18_per_ohm_m_s": {"best conducting": {"300 K": [0.025, 0.25, 2.4, 24], "600 K": [0.023, 0.23, 2.3, 22], "900 K": [0.02, 0.2, 2.0, 19]}, "second": {"300 K": [0.0075, 0.075, 0.73, 6.6], "600 K": [0.0064, 0.064, 0.64, 6.1], "900 K": [0.0057, 0.057, 0.57, 5.4]}, "third": {"300 K": [0.002, 0.02, 0.19, 1.4], "600 K": [0.0012, 0.012, 0.12, 0.94], "900 K": [0.00086, 0.0086, 0.084, 0.71]}}, "fermi_level_above_the_conduction_band_bottom_eV": {"300 K": [-0.14, -0.08, -0.02, 0.06], "600 K": [-0.34, -0.22, -0.1, 0.04], "900 K": [-0.56, -0.38, -0.2, 0.0]}, "conductivity_mass_in_electron_masses": {"300 K": [2.5, 2.5, 2.5, 2.7], "600 K": [2.8, 2.8, 2.8, 2.9], "900 K": [3.2, 3.2, 3.2, 3.3]}, "seebeck_mass_in_electron_masses": {"300 K": [5.1, 5.1, 5.1, 4.9], "600 K": [4.3, 4.3, 4.2, 3.9], "900 K": [3.5, 3.5, 3.5, 3.2]}, "highest_power_factor_over_relaxation_time_1e10_W_per_m_K2_s": {"300 K": 18, "600 K": 30, "900 K": 34}, "doping_at_that_power_factor_per_cm3": {"300 K": 7e+20, "600 K": 1e+21, "900 K": 1e+21}, "seebeck_coefficient_at_that_power_factor_microvolt_per_K": {"300 K": -159, "600 K": -180, "900 K": -200}, "gap_of_these_bands_eV": 3.42}, "ground_state": {"method": "r²SCAN", "program": "dft", "energy_above_hull_meV_per_atom": 52, "magnetic_order": "none"}, "notes_on_the_results": {"notes": ["The bands have a gap of 3.42 eV, against a gap of 3.43 eV without spin–orbit coupling.", "Within 0.3 eV of their bottom, the conduction bands have minima at a point near k = (0.19, 0, −0.39) (2 valleys, in one spin–orbit branch) and at a point near k = (0.18, 0, −0.39) (2 valleys, in one spin–orbit branch, 0.02 eV higher). Here k is in the reciprocal axes of the conventional cell. Valleys with a barrier of under 15 meV between them count as one. Where the coupling parts the spins, a valley that is named for a point may lie beside it.", "The values without an axis are for grains of all orientations side by side. In so low a symmetry the axes are the conductivity's principal ones, which are found anew at each doping and temperature. It can conduct under 5% as well along the third as it does at best, so the coefficient there is of little use.", "The highest power factor is sought among the dopings of 10¹⁷ to 10²¹ per cm³ that give the coefficient the carriers' own sign, and leave the Fermi level within 0.5 eV of the gap. At 900 K it is still rising at one of those limits."]}, "run_times": {"this_property": ["r²SCAN+SOC single point with band energies, 2 runs (12 atoms, 72 k-points): 16 s (bands at 86 k-points) and 87 s (bands at 283 k-points) on 16 vCPUs.", "BoltzTraP2, band interpolation and Boltzmann transport (12 atoms, 24 bands, 333 irreducible k-points): 13 s on 4 vCPUs (AMD EPYC).", "BoltzTraP2, band interpolation and search for valleys (12 atoms, 24 bands, 333 irreducible k-points): 3 s on 4 vCPUs (AMD EPYC).", "Together these used 29 vCPU-minutes."]}}